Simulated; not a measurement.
{"step": "Ru(EtCp)(dmpd)* → Ru(CH3C(CH2)CHC(CH2)CH2)(EtCp)* + H*", "covered_by": "CO*, 10 in the cell, or 5.9 a nm²", "abbreviations": {"dmpd": "2,4-dimethylpentadienyl, C7H11", "EtCp": "ethylcyclopentadienyl, C7H9"}, "face": "Ru(10-15)", "about": "Part of a network of reactions for the thermal atomic layer deposition of Ru on itself. The slab was cut from the crystal at rev-vdW-DF2's lattice (a = 2.711, c = 4.276 Å), and is 7.2 Å thick, with its lowest 50% of atoms held. It has narrow (0001) terraces, between steps of both close-packed sorts. In rev-vdW-DF2's tests of this slab with Cl, CO and an adatom, a finer k-mesh than the energies' moved an energy of adsorption by up to 0.01 eV (0.6%), a wider cell (where the site was the same) by 0.01 eV (0.6%), and more held layers by 0.13 eV (7.0%), where the percentages are of those energies' mean size.", "method": "Plane-wave PAW DFT in our DFT code. rev-vdW-DF2 made the structures and vibrations, from starts that learned potentials proposed, and r²SCAN+rVV10, optB88-vdW and RPBE are single points on those structures. optB88-vdW is close kin to rev-vdW-DF2, so their agreement shows little. RPBE has no dispersion, so it binds large fragments too weakly, to the slab and to each other. A star marks what is adsorbed. Energies are electronic, with no zero-point energy unless they say so. PET-MAD ran with D3 dispersion. The slab is Ru100, with its lowest 50 atoms held, in a cell of 1.69 nm² by 25 Å, with a dipole correction. Its k-mesh is 2×2 shifted for structures and 2×2 shifted for energies, which are extrapolated from a Gaussian smearing of 0.2 eV. Each energy had a search for lower electronic states. rev-vdW-DF2's also tested for a magnet, and the other methods have spin only where it found one. In a bond or a structure the slab's atoms are marked (s) and the layer's (l), and z is from the slab's highest atom under the layer alone. Atoms count as bonded within 1.22 times the sum of their covalent radii plus 0.1 Å, and hollows of different stacking aren't told apart. Wavenumbers are with the slab held still, so by the reduced mass the stretch of a bond to one of its atoms is too low, by up to about half where that atom is much the lighter. The layer is held still too, so the stretch of a heavy atom's bond to one of its light atoms can be several times too low. The layer's copies are spectators, and whatever the equation names is added to them. Every structure has that same count, which stay whole on the slab but are arranged anew, and its energy is taken against the layer alone, as its own search arranged it, which needn't be the lowest way. What is added can squeeze the spectators into the rest of a small cell, which can cost more than on a wide face at this coverage. Only a metal atom that is added, bare or in a complex, may bond to spectators, and not if one of its ligands is their like. Any other bond to one counts as another species, and so as another step. Whether such a layer would form, or last at a process's temperature, isn't tested here. Each reactant and product is at its lowest found, in a cell of its own with the whole layer. But Ru(EtCp)(dmpd)* was sought by landing the free molecule, so a lower form may lie behind a barrier. A path may pass through such a form, and the values still count from the given one.", "the_layer_alone_in_rev-vdW-DF2": {"copies_by_their_bonds": {"C to 2 Ru": 10}}, "search": "The learned potential PET-MAD began 18 scans and 40 guesses with the bonds half made, tried tops in 64 further arrangements of the spectators, and refined the lowest. A further search put DFT's top on the clean face among the spectators. DFT tried only the lowest few paths, and a lower one may exist. Moves between sites, of the spectators too, are taken to be faster than the step.", "known_errors": ["Against 15 barriers of small molecules on Ru, Rh, Ir and NiAl, derived from measurements (three are those of functionals that match molecular beams, one of them RPBE), the mean absolute error was 0.41 eV (46% of the mean size) in rev-vdW-DF2, 0.50 (55%) in r²SCAN+rVV10, 0.35 (39%) in optB88-vdW and 0.16 (18%) in RPBE. On average rev-vdW-DF2 put the 7 from the gas 0.56 eV (77%) too low, the 5 splittings on the surface 0.29 eV (31%) too low and the 3 recombinations 0.28 eV (22%) too high. In rev-vdW-DF2, 29 differences between them of over 0.2 eV (0.87 on average) were 58% off, and 86% had the right sign. So rev-vdW-DF2 missed our pass mark (0.2 eV and 25%, with differences under 50% off and 85% right in sign). RPBE met it. Trends between faces are barely tested. No measured case had a halogen, a precursor or a large ligand, or was on Mo or a silicide.", "In all 26 whole reactions that were checked against tabulated enthalpies (of metal halides, carbonyls and RuO₄), all four methods put the way from the gaseous precursor to the film too far uphill, by a mean 1.6 to 1.9 eV a molecule (47% to 57% of the mean size). Their spread doesn't show this error, and how it's shared among the steps is unknown.", "That check is of clean faces. Among spectators only two values were checked, water's binding among O on Ru and CO's barrier to burning among O on Rh (with 0.44 of a layer, against the measured 0.5), and the mean absolute error was 0.18 eV (20% of the mean size) in rev-vdW-DF2, 0.33 (37%) in r²SCAN+rVV10, 0.18 (21%) in optB88-vdW and 0.27 (30%) in RPBE. These are too few for a pass.", "A lower arrangement may exist. A fragment that is no step's reactant has seldom had such a start.", "Of 161 random states and tops on covered faces, a search twice as long from another seed found one lower by over 0.1 eV for 29 (18%), by 1.12 eV at most, and only a higher one for 25. It found one for 1 of the 2 that had none.", "In 14 random cases with no spin in the narrower cells, VASP's r²SCAN+rVV10 gave the saddles' heights over their two ends within 0.008 eV of this program's on average (1.0% of their mean size), and 0.04 eV at worst."], "outcome": "The top is a saddle that was converged on DFT's forces, with a negative curvature along its mode. DFT relaxations from its two sides gave the structures before and after it. Those could stop at 0.05 eV/Å, so either may be a shelf and no true minimum.", "top_above_the_reactants_eV": {"covered": {"rev-vdW-DF2": 0.85, "r²SCAN+rVV10": 0.68, "optB88-vdW": 0.74, "RPBE": 0.14, "range": "0.71 eV, 118% of their mean size (0.17 eV without RPBE)"}, "clean": {"r²SCAN+rVV10": -1.09, "optB88-vdW": -0.65, "RPBE": -0.15}}, "top_above_the_free_molecule_eV": {"covered": {"rev-vdW-DF2": -2.98, "r²SCAN+rVV10": -3.65, "optB88-vdW": -2.94, "RPBE": 0.96, "range": "4.61 eV, 175% of their mean size (0.71 eV without RPBE)", "signs": "differ, but only by RPBE's"}, "clean": {"rev-vdW-DF2": -5.05, "r²SCAN+rVV10": -5.79, "optB88-vdW": -4.82, "RPBE": -1.69}}, "rise_of_the_top_from_the_clean_face_eV": {"rev-vdW-DF2": 2.07, "r²SCAN+rVV10": 2.14, "optB88-vdW": 1.87, "RPBE": 2.65, "range": "0.78 eV, 36% of their mean size (0.27 eV without RPBE)", "signs": "agree"}, "rates": {"about": "By transition-state theory, at kT/h over the highest in free energy of the top and the two sides, with no tunnelling, diffusion or count of equivalent paths. Where two fragments meet, a constant is per site, and is to be multiplied by both coverages. The adsorbate's atoms vibrate harmonically on a rigid slab, with imaginary modes and those under 50 cm⁻¹ raised to that, which understates the entropy of what is loosely bound. They leave out the layer's own vibrations and the entropy of its arrangements. The products apart have no energy here, so no rise to them is counted.", "°C": [200, 300, 400], "forward": {"rev-vdW-DF2_zero_point_change_to_the_top_eV": -0.08, "rev-vdW-DF2_prefactor_over_the_top_at_300_°C_per_s": "1.6e+13", "log10_rate_constant_per_s": {"rev-vdW-DF2": [5.0, 6.5, 7.5], "r²SCAN+rVV10": [6.8, 7.9, 8.7], "optB88-vdW": [6.1, 7.4, 8.3], "RPBE": [12.6, 12.7, 12.8], "range": [7.6, 6.2, 5.3], "range_without_RPBE": [1.8, 1.4, 1.2]}}, "from_the_gas": {"about": "Of an ideal gas that is trapped at every collision, and then either leaves or takes this step, on 15 sites a nm². It assumes a free way to where the path begins, which may be a ready hole in the layer, so the real chance may be orders of magnitude lower.", "collisions_per_site_and_s_at_10_Pa": [4700.0, 4300.0, 4000.0], "log10_chance_per_collision_if_the_way_in_is_free": {"rev-vdW-DF2": [0.0, 0.0, 0.0], "r²SCAN+rVV10": [0.0, 0.0, 0.0], "optB88-vdW": [0.0, 0.0, 0.0], "RPBE": [-15.2, -13.7, -12.6], "range": [15.2, 13.7, 12.6], "range_without_RPBE": [0.0, 0.0, 0.0]}}}, "in_rev-vdW-DF2": {"apart": {"Ru(EtCp)(dmpd)*": "Ru to 5 Ru; C to 1 Ru (×3); C to 2 Ru (×3); H to 1 Ru", "H*": "H to 3 Ru"}, "along_the_path": {"before": {"eV_against_the_top_on_the_structures_mesh": -0.17, "parting_C6–H9_Å": 1.15, "bonded": "Ru to 3 Ru; C to 1 Ru (×4); H to 1 Ru (×2)"}, "top": {"eV_against_the_top_on_the_structures_mesh": 0.0, "parting_C6–H9_Å": 1.48, "bonded": "Ru to 3 Ru; C to 1 Ru (×4); H to 2 Ru; H to 1 Ru"}, "after": {"eV_against_the_top_on_the_structures_mesh": -0.15, "parting_C6–H9_Å": 2.06, "bonded": "Ru to 3 Ru; C to 1 Ru (×4); H to 2 Ru; H to 1 Ru"}}, "at_the_top": {"bonds_to_the_slab_Å": {"Ru1–Ru(s)": [2.62, 2.79, 3.04], "C2–Ru(s)": [2.2], "C5–Ru(s)": [2.15], "C6–Ru(s)": [2.21], "H9–Ru(s)": [1.77, 1.9], "C13–Ru(s)": [2.25], "H14–Ru(s)": [2.0]}, "own_bonds_Å": {"C2–H4": 1.15, "C2–C5": 1.5, "C5–C6": 1.49, "Ru1–C10": 2.3, "C5–C10": 1.47, "Ru1–C12": 2.13, "C10–C12": 1.44, "Ru1–C13": 2.21, "C12–C13": 1.44, "C13–H14": 1.15, "C12–C16": 1.5, "C20–C24": 1.53, "Ru1–C27": 2.25, "C24–C27": 1.5, "Ru1–C28": 2.23, "C27–C28": 1.43, "Ru1–C30": 2.23, "C28–C30": 1.43, "Ru1–C32": 2.23, "C30–C32": 1.43, "Ru1–C34": 2.23, "C27–C34": 1.43, "C32–C34": 1.44}, "bader_charge_e": -0.05, "bader_charges_e": {"Ru1": 0.5, "C2": -0.21, "C5": -0.08, "C6": -0.16, "C10": -0.11, "C12": -0.06, "C13": -0.26, "C16": 0.04, "C20": 0.03, "C24": 0.08, "C27": -0.07, "C28": -0.09, "C30": -0.07, "C32": -0.09, "C34": -0.13}, "work_function_eV": {"the_layer_alone": 6.59, "with_it": 5.09}, "wavenumbers_cm-1": "671i 48 66 72 84 93 107 114 138 167 170 188 218 236 241 250 261 305 313 334 342 351 380 384 403 439 446 475 523 550 567 581 592 645 650 725 734 757 771 800 811 817 824 861 871 891 895 901 963 974 987 992 1009 1013 1026 1034 1040 1046 1050 1060 1083 1119 1157 1189 1212 1219 1237 1247 1284 1309 1327 1345 1346 1357 1362 1365 1371 1379 1419 1425 1430 1441 1444 1445 1463 1477 2369 2451 2893 2908 2930 2940 2951 2951 2965 2997 3000 3004 3018 3030 3041 3082 3129 3136 3159", "to_the_nearest_spectators_Å": ["H15–O(l) 2.38", "H31–O(l) 2.46", "H9–C(l) 2.58"], "structure_Å": "Ru1 0.00 0.00 1.88; C2 -2.46 -3.27 0.64; H3 -3.22 -2.60 1.08; H4 -2.83 -4.33 0.90; C5 -1.12 -3.09 1.30; C6 -0.32 -4.33 1.45; H7 0.56 -4.23 2.12; H8 -0.89 -5.22 1.79; H9 -0.39 -5.02 0.14; C10 -0.85 -2.09 2.33; H11 -0.22 -2.48 3.13; C12 -1.67 -0.99 2.77; C13 -2.21 -0.03 1.83; H14 -2.76 -0.49 0.92; H15 -2.80 0.76 2.28; C16 -2.05 -0.86 4.22; H17 -3.02 -1.36 4.37; H18 -2.16 0.19 4.53; H19 -1.33 -1.36 4.88; C20 3.79 -1.27 4.28; H21 4.42 -0.38 4.21; H22 3.21 -1.22 5.21; H23 4.45 -2.15 4.34; C24 2.86 -1.39 3.07; H25 3.45 -1.49 2.14; H26 2.26 -2.31 3.15; C27 1.97 -0.19 2.95; C28 0.96 0.21 3.88; H29 0.66 -0.36 4.76; C30 0.43 1.48 3.48; H31 -0.34 2.05 3.99; C32 1.11 1.88 2.30; H33 0.98 2.82 1.76; C34 2.06 0.85 1.97; H35 2.77 0.85 1.14; Ru(s) 1.02 0.37 -0.96; Ru(s) -1.47 0.54 -0.21; Ru(s) -0.17 -1.86 -0.20; Ru(s) -2.21 -2.93 -1.52; Ru(s) 1.11 -4.15 -0.22; Ru(s) -0.88 -5.29 -1.68; O(l) -4.90 1.57 1.49; O(l) -1.70 3.56 2.60; C(l) 0.52 -7.41 0.44"}}, "notes": ["The two faces' tops are bound in unlike ways, so their difference includes a change of path.", "Where a top lies below the reactants or the products, the barrier is only the rise to the higher of those.", "In RPBE the reactant lies above the free molecule at this structure, so barriers and rates from that state mean little there."], "doubts": ["The barrier to getting through the layer from the gas has no estimate here, and may be what limits this step."], "run_times": ["a search for a fragment's layers with the learned potential PET-MAD (170 atoms): 7,143 s on 16 vCPUs (AMD EPYC).", "anneals by molecular dynamics, and relaxations with a learned potential, and not DFT (120 atoms): 60 s on one shared H100.", "relaxations with a learned potential, and not DFT (120 atoms): 2 s on one shared H100.", "rev-vdW-DF2 relaxation of a slab in our DFT code, 4 runs (120 atoms): 551 to 918 s each on 16 vCPUs (AMD EPYC, Intel Xeon).", "rev-vdW-DF2 single point on a slab in our DFT code, with a search for lower electronic states, 3 runs (120 to 155 atoms): 83 to 1,911 s each on 16 vCPUs (Intel Xeon).", "a search for a fragment's poses with the learned potential PET-MAD (135 atoms): 2,777 s on 16 vCPUs (AMD EPYC).", "a search for a step's saddles with the learned potential PET-MAD, 3 runs (135 to 155 atoms): 760 to 1,609 s each on 16 vCPUs (AMD EPYC, Intel Xeon).", "a search for a fragment's poses among spectators with the learned potential PET-MAD (155 atoms): 3,060 s on 16 vCPUs (Intel Xeon).", "rev-vdW-DF2 search for a saddle and its ends in our DFT code, with the learned potential PET-MAD choosing the steps (155 atoms): 2,564 s on 16 vCPUs (Intel Xeon).", "r²SCAN+rVV10 single point on a slab in our DFT code, with a search for lower electronic states, 2 runs (120 to 155 atoms): 519 to 1,995 s each on 16 vCPUs (AMD EPYC, Intel Xeon).", "optB88-vdW single point on a slab in our DFT code, with a search for lower electronic states, 2 runs (120 to 155 atoms): 231 to 270 s each on 16 vCPUs (Intel Xeon).", "RPBE single point on a slab in our DFT code, with a search for lower electronic states, 2 runs (120 to 155 atoms): 59 to 120 s each on 16 vCPUs (AMD EPYC, Intel Xeon).", "rev-vdW-DF2 force constants of an adsorbate by finite differences in our DFT code, 6 runs (155 atoms): 1,477 to 4,988 s each on 16 vCPUs (AMD EPYC, Intel Xeon)."]}